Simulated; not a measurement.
{"property": "migration barrier, by several methods", "host": "ZnSe", "host_structure": "zinc-blende", "defect": "interstitial Na", "charge": 1, "unpaired_electrons": 0, "definition": "The highest point of the lowest path that was found on which the guest can travel without end in at least one direction, counted from the defect's lowest form (a form is a relaxed local minimum), at a fixed charge and spin. As for diffusion in equilibrium, the path needn't pass through that form, though a guest that starts there has to get out of it first. The guest may take a host atom's site while that atom stays beside it (within 3.3 Å for the lowest form, unless the path has a lower one, and about 4.7 Å on the way, or 0.3 Å more in the larger cell). It leaves out the energy to form the defect, and any trapping at others. That path is r²SCAN's, for travel in all three dimensions. Only this charge was tried. It needn't be the stable one at a given Fermi level.", "in_every_method": "The structures are r²SCAN's, in fixed supercells on the host's r²SCAN lattice, and the other methods' values are at those. A method shares the doubts of those that it builds on. There is no zero-point, thermal or spin–orbit term, and the two functionals have no added dispersion term. The values are for supercells with no spin polarisation, and a state with opposite moments on two parts of the defect can be lower. A charged cell has a uniform background, and no correction, which would nearly cancel in a barrier.", "check_against_measurements": "Only the two functionals were set against measurements of anything like this defect. The search can miss a lower form or path, which no later method would mend, and a measured barrier can include trapping or be along a harder direction.", "methods": [{"method": "r²SCAN", "program": "dft", "how": "Plane-wave PAW DFT, on the host's r²SCAN lattice, with the supercell fixed and all atoms free. Forms were relaxed from many starts and joined by climbing-image elastic bands, in r²SCAN at 420 eV, in 64 sites with 2×2×2 k-points. The search then went on from its low forms and hops in 128 sites with one mean-value k-point. In all it took 42 relaxations and 10 bands in r²SCAN. r²SCAN's barrier is from single points on the deciding structures, at 520 eV with 2×2×2 k-points. Those runs were made earlier, and aren't among the times below.", "known_error": "It missed 10 loosely measured barriers of interstitials, most in nitrides, by 0.43 eV on average (at worst 1.15 too low).", "barrier_eV": 0.94}, {"method": "HSE06", "program": "dft", "how": "r²SCAN's value, plus the change from r²SCAN to HSE06 in self-consistent single points, in 64 sites at 520 eV with 2×2×2 k-points.", "known_error": "With its own structures it did about as well as r²SCAN on those.", "barrier_eV": 0.94}, {"method": "RPA+ on r²SCAN's orbitals", "program": "dft", "how": "r²SCAN's value, plus the change from r²SCAN to exact exchange with random-phase correlation and a local short-range correction, evaluated once on r²SCAN's orbitals. That is for the whole cell of 64 sites at 500 eV, without the cores' correlation, at the one k-point (½, ½, 0).", "known_error": "It wasn't checked on this sort of defect, and was no nearer than r²SCAN to other guests' measured barriers. Another k-point moved its change by up to 0.24 eV in a test with a small gap, and by 0.03 or less in four others.", "barrier_eV": 0.95, "each_run_with_its_scf": ["29.6 minutes on 32 vCPUs, with 25 GiB", "29.1 minutes on 32 vCPUs, with 25 GiB"]}, {"method": "RPA+ on HSE06's orbitals", "program": "dft", "how": "HSE06's value, plus the change from HSE06 to exact exchange with random-phase correlation and a local short-range correction, evaluated once on HSE06's orbitals. That is for the whole cell of 64 sites at 500 eV, without the cores' correlation, at the one k-point (½, ½, 0).", "known_error": "It wasn't checked on this sort of defect, and was no nearer than r²SCAN to other guests' measured barriers. Other k-points moved its change by up to 0.05 eV in five hops in Si and Ge.", "barrier_eV": 0.95, "each_run_with_its_scf": ["41.3 minutes on 32 vCPUs, with 33 GiB", "48.4 minutes on 32 vCPUs, with 33 GiB"]}, {"method": "CCSD(T) embedded in RPA+", "program": "dft", "how": "The value in RPA+ on HSE06's orbitals, plus the change when coupled cluster with singles, doubles and perturbative triples replaces it for a region around the defect, in the same cell and at the same k-point. It keeps about 8 to 11 virtual natural orbitals for each occupied one, with an MP2 correction for more. The rest of the crystal stays in RPA+.", "known_error": "It wasn't checked on this sort of defect, and was no nearer than r²SCAN to other guests' measured barriers. A larger region or more virtual orbitals moved it by up to 0.03 eV in five simple closed-shell hops.", "why_null": "It wasn't run, since a region of whole shells, with all the nearest neighbours of the atoms that change, would have over about 48 occupied orbitals, the limit that was set for these machines' memory.", "barrier_eV": null}], "structures": {"about": "r²SCAN's places in the smaller cell, in Å, of the atoms near the change, at the minimum and then at the saddle, where like atoms are paired by nearness. The saddle needn't lie beside the minimum, so the arrows needn't show a single hop, and an atom's periodic image may be nearer to the guest than the place that is shown.", "unit_cell_ang": [[5.666, 0.0, 0.0], [0.0, 5.666, 0.0], [0.0, 0.0, 5.666]], "supercell_ang": [[0.0, -11.332, 0.0], [-11.332, 0.0, 0.0], [0.0, 0.0, -11.332]], "atoms": ["Na 0.00 0.00 0.00 → -0.76 0.76 0.76", "Se -2.84 0.00 0.00 → -2.97 -0.09 -0.10", "Se 0.00 2.84 0.00 → 0.09 2.97 -0.10", "Se 0.00 0.00 2.84 → 0.09 -0.09 2.96", "Zn 1.54 1.55 1.55 → 1.66 1.51 1.52", "Zn -1.54 1.54 -1.55 → -1.52 1.52 -1.66", "Zn -1.55 -1.55 1.54 → -1.52 -1.66 1.51", "Zn 1.55 -1.54 -1.55 → 1.40 -1.40 -1.40", "Se 2.84 0.00 0.00 → 2.83 0.01 0.01", "Se 0.00 -2.84 0.00 → -0.02 -2.83 0.01", "Se 0.00 0.00 -2.84 → -0.01 0.01 -2.83"]}, "run_times": ["r²SCAN single point, in the DFT code, 2 runs (65 atoms): 30 to 35 s each on 16 vCPUs (AMD EPYC).", "HSE06 single point, in the DFT code, 2 runs (65 atoms): 201 s each on 16 vCPUs (AMD EPYC).", "RPA+ single point on r²SCAN's orbitals, in the DFT code, 2 runs (65 atoms): 1,746 to 1,776 s each on 32 vCPUs (AMD EPYC).", "RPA+ single point on HSE06's orbitals, in the DFT code, 2 runs (65 atoms): 2,482 to 2,903 s each on 32 vCPUs (AMD EPYC)."]}